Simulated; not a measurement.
{"formula": "Li2CeTmSe4", "space_group": "P2/m", "property": "effective masses", "method": {"name": "r²SCAN without spin–orbit coupling or phonons, as the bare bands' conductivity masses, averaged over each edge's carriers at 300 K", "program": "Our DFT code and BoltzTraP2 26.3.1", "known_error": "We have no test on magnets or on bands as narrow as its holes', whose masses depend strongly on the functional, and whose real carriers often hop as small polarons."}, "notes": ["A carrier's mass is the harmonic mean over directions.", "The distance to the next band is the least at one k-point, among the states within 0.1 eV of the edge.", "A density-of-states mass is that of one band with both spins which would hold as many carriers.", "Real 4f levels, which are left out, can lie within the gap, and then take the place of a band edge.", "The moments are held in their order, which a real crystal may have lost at 300 K. Another order, even of nearly the same energy, can halve or double a heavy mass.", "Values are capped at 50 mₑ. A heavier mass is only rough, and the interpolation's noise can make it far too light.", "Coordinates of k are in the reciprocal axes of the conventional cell.", "The remaining notes are on the crystal's structure and ground state.", "Tm is calculated as trivalent, with its 4f electrons held in the core, so their moment and levels are left out. Its PAW file is pslibrary's, regenerated with an added f projector that was set by agreement with VASP.", "r²SCAN leaves the 4f electron of trivalent Ce at the Fermi level, which can make an insulator a metal. A partly filled 4f shell has several states in r²SCAN, and a calculation can end in one that is up to 0.1 eV per atom above the lowest. Tm's empty 4f level may really lie below the conduction band, and narrow the gap.", "Beside the open 4f shell of trivalent Ce, Eu or Yb, the gap in r²SCAN usually opens at the 4f levels, and was 4 to 8 times too narrow in our tests on five oxides.", "r²SCAN can choose the wrong magnetic order, or give one to a crystal that really has none."], "caution": "Some of these results are doubtful; see the notes after them.", "structure": {"cell": {"a": 6.918, "b": 4.118, "c": 7.16, "beta": 110.17}, "sites": [["Li", "1a", 0, 0, 0], ["Li", "1f", 0, 0.5, 0.5], ["Ce", "1e", 0.5, 0.5, 0], ["Tm", "1g", 0.5, 0, 0.5], ["Se", "2m", 0.2442, 0, 0.7348], ["Se", "2n", 0.2501, 0.5, 0.2613]], "relaxed_in": "r²SCAN", "starting_structure": "a calculated one from the Alexandria database"}, "values": {"electron_mass_mₑ": 0.63, "electron_masses_by_direction_mₑ": {"normal to the ab plane": 0.55, "along b": 0.63, "along a": 0.74}, "electron_density_of_states_mass_mₑ": 0.53, "effective_density_of_conduction_states_at_300_K_per_cm3": 9.8e+18, "conduction_bottom_at": "zone-boundary point k = (0.5, 0.5, −0.5)", "distance_to_the_next_conduction_band_of_its_spin_eV": 0.08, "distance_to_the_conduction_bottom_of_the_other_spin_eV": 0.11, "hole_mass_mₑ": 47, "hole_masses_by_direction_mₑ": {"along b": 17, "at 2° from a": "over 50", "at 2° from the normal to the ab plane": "over 50"}, "hole_density_of_states_mass_mₑ": 14, "effective_density_of_valence_states_at_300_K_per_cm3": 1.4e+21, "valence_top_at": "zone-boundary point k = (0, 0.5, 0.5)", "distance_to_the_next_valence_band_of_its_spin_eV": 1.37, "distance_to_the_valence_top_of_the_other_spin_eV": 1.4}, "ground_state": {"method": "r²SCAN", "program": "our DFT code", "energy_above_hull_meV_per_atom": 10, "magnetic_order_without_the_4f_moments_of_Tm": "ferromagnetic", "kind_of_order_is_decided_in_this_method": false}, "notes_on_the_results": {"notes": ["Holes, whose edge lies at the zone-boundary point k = (0, 0.5, 0.5): 16.9 mₑ along b, 240 at 2° from a and 2300 at 2° from the normal to the ab plane, with a harmonic mean of 46.9. Their density-of-states mass, that of one band with both spins which would hold as many carriers as all their valleys do, is 14.4 mₑ. At the edge's own wavevector, the next band of its spin lies 1.84 eV lower. Among the states within 0.1 eV of the edge, that vertical distance falls to about 1.37 eV. The other spin's edge lies about 1.40 eV lower.", "HSE06 puts the valence top at Γ, so the holes' masses may differ from these.", "The gap of these bands, 0.66 eV, is well under HSE06's, 2.40, so their edges may be other states than the real ones, or have other shapes.", "The conduction band may be cerium's 4f, which r²SCAN misplaces.", "The remaining notes are on the crystal's structure and ground state.", "The magnetic order is undecided, since the lowest states are too close to rank with confidence.", "The magnetic order is in doubt, since the runs that ranked the orders may have filled the orbitals differently."]}, "run_times": {"this_property": ["Our DFT code, r²SCAN single point with band energies, 6 runs (8 atoms, 224 k-points, spin-polarised): from 21 s (bands at 78 k-points) to 73 s (bands at 320 k-points) on 16 vCPUs, summing to 4.9 min.", "BoltzTraP2, band interpolation and Boltzmann transport (8 atoms, 8 bands, 580 irreducible k-points): 29 s on 4 vCPUs (AMD EPYC).", "Together these used 80 vCPU-minutes."]}}